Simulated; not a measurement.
{"formula": "Sr5Ta4O15", "space_group": "P-3m1", "property": "elastic stiffness", "method": {"name": "r²SCAN, from the stresses under strains of about 1% with the atoms relaxed, at 0 K", "program": "dft", "known_error": "In our tests of r²SCAN on semiconductors and insulators without moments, the bulk modulus was typically 6% from the measured one (167 crystals), and the shear modulus 4%, mostly too high (57)."}, "notes": ["The constants are the independent ones, in Voigt's notation, with x along a and y in the plane of a and b.", "The first three moduli are a polycrystal's, as Hill's means of Reuss's and Voigt's bounds, and they give the sound speeds and the Debye temperature. The hydrostatic bulk modulus is a single crystal's, in the limit of zero pressure. The minimum conductivity is Cahill's estimate of what vibrations alone would carry in the same solid fully disordered, at high temperature, and isn't the crystal's.", "An elastically stable crystal can still have unstable vibrations.", "The values leave out spin–orbit coupling.", "The remaining notes are on the crystal's structure and ground state.", "In a wide-gap oxide of Ti, V, Nb, Ta, Mo or W, the gap in r²SCAN is typically 0 to 15% below the measured edge of absorption, by our tests.", "With spin–orbit coupling a gap in r²SCAN is usually too narrow, so it needn't be nearer the real one than the gap without."], "caution": "The crystal's structure or ground state is in some doubt; see the notes after the results.", "values": {"bulk_modulus_GPa": 137, "shear_modulus_GPa": 63.0, "young_modulus_GPa": 164, "poisson_ratio": 0.3, "elastically_stable": true, "elastic_constants_GPa": {"C11": 265, "C12": 89.8, "C13": 79.8, "C33": 209, "C44": 41.7, "C14": 5.7}, "density_g_per_cm3": 7.27, "hydrostatic_bulk_modulus_GPa": 136, "bulk_modulus_bounds_GPa": [136, 138], "shear_modulus_bounds_GPa": [59.0, 66.9], "universal_anisotropy_index": 0.69, "bulk_over_shear_modulus": 2.17, "young_moduli_along_x_y_z_GPa": [219, 219, 174], "linear_compressibilities_along_x_y_z_per_TPa": [2.1, 2.1, 3.17], "longitudinal_sound_speed_km_per_s": 5.51, "transverse_sound_speed_km_per_s": 2.94, "mean_sound_speed_km_per_s": 3.29, "debye_temperature_K": 413, "minimum_lattice_thermal_conductivity_W_per_m_K": 1.1}, "structure": {"cell": {"a": 5.661, "c": 11.538}, "sites": [["Sr", "1a", 0, 0, 0], ["Sr", "2d", "1/3", "2/3", 0.2219], ["Sr", "2d", "1/3", "2/3", 0.5598], ["Ta", "2c", 0, 0, 0.3179], ["Ta", "2d", "1/3", "2/3", 0.8952], ["O", "3e", 0.5, 0, 0], ["O", "6i", 0.1651, 0.8349, 0.8074], ["O", "6i", 0.1687, 0.8313, 0.3908]], "relaxed_in": "r²SCAN", "starting_structure": "a calculated one from the Materials Project"}, "ground_state": {"method": "r²SCAN", "program": "dft", "energy_above_hull_meV_per_atom": 14, "magnetic_order": "none"}, "notes_on_the_results": {"notes": ["The remaining notes are on the crystal's structure and ground state.", "The crystal lies 14 meV per atom above another structure of this formula, one from the Materials Project in space group P-3c1."]}, "run_times": {"this_property": ["r²SCAN relaxation in a fixed cell for the elastic constants, 5 runs (24 atoms, 75 k-points): from 11 s (4 steps) to 23 s (6 steps) on 16 vCPUs (AMD EPYC), summing to 94 s."]}}